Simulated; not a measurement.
{"formula": "Ba2NpO2(PO4)2", "space_group": "C2/m", "property": "relaxed structure and formation energy", "method": {"name": "r²SCAN", "program": "dft", "known_error": "On compounds of Pa to Cm in our tests, with or without rVV10, it missed over 50 measured formation enthalpies by 0.07 to 0.08 eV per atom and 147 volumes by 2.2% on average."}, "notes": ["A learned potential took the relaxation's first steps, and DFT finished it. No distortion of lower symmetry was looked for, except any that an order of spins or orbitals brings, so the crystal may be unstable against one.", "The values with spin–orbit coupling rest on a further run, with no atom moved and the spins started along c. All the others leave it out. With Pa to Cm we haven't tested the coupling's effect on the formation energy against measurement, and it can differ much between functionals and between programs.", "The hull is built from a list of measured and predicted phases of these elements, in the same method. Most of those were relaxed by a learned potential and then loosely by DFT, which in a few left the potential's cell as it was.", "In our tests the cohesive energies of Th to Cm missed by up to 1 eV per atom.", "A label such as O1 counts that element's sites, in the structure's order.", "The formation energy is relative to bcc Ba, α-Np, black P (measured enthalpies usually start from red P or else from white P, which lies higher) and O₂ molecules.", "Our list of phases has no other structure of this formula, so none was compared.", "A partly filled 5f shell has several states in r²SCAN, and a calculation can end in one that is up to 0.1 eV per atom above the lowest, with another gap and another ranking of the magnetic orders.", "The moments on neptunium are the spins alone, without the orbital moment, which opposes the spin and is usually as large or larger. The real moments on neptunium, and their order, may be quite different, or they may vanish.", "Neptunium has no stable isotope, so this crystal is radioactive.", "With spin–orbit coupling a gap in r²SCAN is usually too narrow, so it needn't be nearer the real one than the gap without.", "r²SCAN can choose the wrong magnetic order, or give one to a crystal that really has none."], "caution": "Some of these results are doubtful; see the notes after them.", "structure": {"cell": {"a": 12.574, "b": 5.456, "c": 7.008, "beta": 103.03}, "sites": [["Ba", "4i", 0.3375, 0, 0.2928], ["Np", "2a", 0, 0, 0], ["P", "4i", 0.3526, 0, 0.7755], ["O", "4i", 0.0297, 0, 0.7651], ["O", "4i", 0.2433, 0, 0.6291], ["O", "4i", 0.4483, 0, 0.6772], ["O", "8j", 0.1409, 0.2734, 0.0843]], "relaxed_in": "r²SCAN", "before_relaxation": {"source": "a guess, made by putting other elements into another crystal's structure, and relaxing or resizing it with learned potentials", "space_group": "C2/m", "cell": {"a": 12.575, "b": 5.436, "c": 7.028, "beta": 102.33}, "sites": [["Ba", "4i", 0.3378, 0, 0.2924], ["Np", "2a", 0, 0, 0], ["P", "4i", 0.3539, 0, 0.7714], ["O", "4i", 0.034, 0, 0.7659], ["O", "4i", 0.2454, 0, 0.6269], ["O", "4i", 0.4493, 0, 0.6723], ["O", "8j", 0.1402, 0.2727, 0.0897]]}}, "values": {"formation_energy_eV_per_atom": -3.041, "energy_above_hull_meV_per_atom": 0, "cohesive_energy_eV_per_atom": 5.95, "band_gap_eV": 1.46, "gap_is_direct": true, "least_direct_gap_eV": 1.46, "density_g_per_cm3": 5.2, "volume_Å3_per_atom": 15.61, "magnetic_order": "ferromagnetic", "kind_of_order_is_decided_in_this_method": false, "net_moment_μB_per_formula_unit": 1.0, "formation_energy_with_spin_orbit_eV_per_atom": -3.049, "band_gap_with_spin_orbit_eV": 1.07, "dimensions_of_bonding": 3, "is_polar": false, "nearest_neighbours_Å": {"P–O": 1.51, "Np–O": 1.77, "Ba–O": 2.65}, "neighbours": {"Ba": "11 O at 2.65 to 3.27 Å", "Np": "6 O (2 at 1.77 and 4 at 2.29 Å, the nearest two 180° apart) [NpO₆ octahedron, uneven bonds, angles 81 to 99°]", "P": "4 O (1 at 1.51, 1 at 1.52 and 2 at 1.57 Å)", "O1": "1 Np at 1.77 Å and 2 Ba at 3.27 Å", "O2": "1 P at 1.52 Å and 3 Ba (1 at 2.87 and 2 at 3.00 Å)", "O3": "1 P at 1.51 Å and 2 Ba at 2.65 and 2.74 Å", "O4": "1 P at 1.57 Å, 1 Np at 2.29 Å and 2 Ba at 2.97 and 2.98 Å"}, "shortest_distances_of_other_pairs_Å": {"Ba–P": 3.34}, "lowest_mixture_of_other_formulas": [{"formula": "Ba2P2O7", "space_group": "Pnma", "share_of_atoms": 0.733, "formation_energy_eV_per_atom": -3.018, "structure_is_from": "the Materials Project"}, {"formula": "NpO3", "space_group": "I4/mcm", "share_of_atoms": 0.267, "formation_energy_eV_per_atom": -2.971, "structure_is_by_analogy": true}], "energy_above_that_mixture_meV_per_atom": -35}, "notes_on_the_results": {"notes": ["Another state ties with parallel spins, which are shown by convention.", "The lowest orders that were compared lie within 1 meV per magnetic atom of each other, so in this method the crystal would order only below about 10 K, if at all, unless other pairs of spins couple more strongly.", "Through its 11 O, Ba shares edges with 7 Ba, 3 Np and 4 P, and a corner with 1 P. Through its 6 O, Np shares edges with 6 Ba, and corners with 4 P. Through its 4 O, P shares edges with 4 Ba, and corners with 1 Ba and 2 Np.", "The relaxed crystal is itself among the listed phases, one built by analogy with a form of Ba₂UP₂O₁₀.", "The magnetic order is undecided, since the lowest states are too close to rank with confidence.", "The gap depends on the order: in r²SCAN and on the same k-points, another state, with opposed spins and no net moment, has a gap that is 0.06 eV wider.", "The band gap is direct, at the zone-boundary point k = (1, 0, −0.5). Both edges of the gap belong to the majority spin. The valence bands are as high at the zone-boundary point k = (0.5, 0.5, 0), to within 0.01 eV. r²SCAN puts the filled 5f levels of neptunium too high and the empty ones too low, so the real gap may be much wider than r²SCAN's, as it was by 1.5 to 2 eV in our tests of three dioxides. Here k is in the reciprocal axes of the conventional cell."]}, "run_times": {"relaxation_and_ground_state": ["The learned potential PET-OMat, first guess at the structure, which DFT may not use (15 atoms): 9 s on 4 vCPUs (Intel Xeon).", "r²SCAN single point, 5 runs (15 atoms): from 13 s (48 k-points, spin-polarised, light settings) to 38 s (48 k-points, spin-polarised) on 4 vCPUs, summing to 1.9 min.", "r²SCAN single point, 14 runs (spin-polarised): from 14 s (30 atoms, 24 k-points, light settings) to 77 s (30 atoms, 120 k-points) on 16 vCPUs, summing to 7.4 min.", "r²SCAN relaxation (15 atoms, 48 k-points, spin-polarised, 10 steps): 72 s on 16 vCPUs (AMD EPYC).", "r²SCAN single point with band energies, 2 runs (15 atoms, 240 k-points, spin-polarised): 33 s (bands at 90 k-points) and 46 s (bands at 40 k-points) on 16 vCPUs (Intel Xeon).", "r²SCAN single point with band energies (15 atoms, 30 k-points, bands at 15 k-points, spin-polarised): 49 s on 4 vCPUs (Intel Xeon).", "r²SCAN+SOC single point with band energies, 2 runs (15 atoms, 30 k-points): 79 s (bands at 15 k-points) and 9.1 min (with a search for the band edges over many further k-points) on 16 vCPUs (Intel Xeon).", "Together these used 5.6 vCPU-hours."]}}